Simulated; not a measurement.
{"formula": "TiCo", "space_group": "Pm-3m", "property": "the elastic constants, and the bulk, shear and Young's moduli", "method": {"name": "small strains, starting from the crystal as relaxed in r²SCAN+D4", "program": "our DFT code", "run_in": "r²SCAN+D4", "as_run": ["Our DFT code strained the relaxed crystal, in r²SCAN+D4."], "in_general": "The cell is strained slightly along each independent direction, its atoms are relaxed, and the elastic constants are read from the stresses, in the ground state's own method and magnetic order. The moduli are Hill's means for a dense polycrystal at 0 K. They say how a perfect crystal gives at first, and nothing of when it yields or breaks. Our DFT code, VASP or ABINIT gives the forces and stresses, and our own scripts fit the constants to them. Outside our DFT code they also relax the atoms, and they correct VASP's stress for its cutoff."}, "notes": ["Our DFT code strained the relaxed crystal, in r²SCAN+D4."], "structure": {"cell": {"a": 2.981}, "sites": [["Ti", "1a", 0, 0, 0], ["Co", "1b", 0.5, 0.5, 0.5]], "relaxed_in": "r²SCAN+D4", "starting_structure": "a calculated one from the Materials Project"}, "values": {"bulk_modulus_in_GPa": 164, "shear_modulus_in_GPa": 91, "Young's_modulus_in_GPa": 230}, "notes_on_the_results": {"notes": ["Elastic constants in GPa (atoms relaxed under strains of about 2%): C₁₁ = 281, C₁₂ = 105, C₄₄ = 92.4.", "A polycrystal, by Hill's mean: bulk modulus 164 GPa, shear modulus 90.7 GPa, Young's modulus 230 GPa, Poisson's ratio 0.27.", "A scan of these strained cells with the program dftd4 found no sharp step in D4."]}, "run_times": {"this_calculation": ["Our DFT code, r²SCAN+D4 relaxation in a fixed cell for the elastic constants, 3 runs (2 atoms, 27×27×27 k-mesh, spin-polarised, 1 step): 13 to 80 s each on 16 vCPUs (Intel Xeon), summing to 2.7 min.", "dftd4, D4 dispersion coefficients under strain (2 atoms): 1 s on 4 vCPUs (AMD EPYC).", "Together these used 43 vCPU-minutes."]}}